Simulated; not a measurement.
{"formula": "CaMgRuH6", "space_group": "F-43m", "property": "relaxed structure and formation energy", "method": {"name": "r²SCAN", "program": "dft", "known_error": "On compounds other than oxides and halides in our tests, it missed measured formation enthalpies by 0.06 eV per atom and volumes by 1.6% on average. Its competing phases and elements may have used any of our builds. Put on one zero, their energies agreed within 0.13 meV per atom in nine of ten, but about one magnetic run in fifty ended in another state."}, "notes": ["A learned potential took the relaxation's first steps, and DFT finished it. No distortion of lower symmetry was looked for, except any that an order of spins or orbitals brings, so the crystal may be unstable against one.", "The hull is built from a list of measured and predicted phases of these elements, in the same method. Most of those were relaxed by a learned potential and then loosely by DFT, which in a few left the potential's cell as it was.", "In our tests the cohesive energies of 22 transition metals missed by 0.4 eV per atom on average, and a compound carries its elements' errors in proportion.", "The formation energy leaves out zero-point energy, which matters with so much hydrogen.", "The formation energy is relative to fcc Ca, hcp Mg, hcp Ru and H₂ molecules.", "Our list of phases has no other structure of this formula, so none was compared.", "The gap in r²SCAN is typically 20 to 30% too narrow, by our tests."], "structure": {"cell": {"a": 6.906}, "sites": [["Ca", "4a", 0, 0, 0], ["Mg", "4b", 0.5, 0.5, 0.5], ["Ru", "4c", 0.25, 0.25, 0.25], ["H", "24g", 0.0056, 0.25, 0.25]], "relaxed_in": "r²SCAN", "before_relaxation": {"source": "a calculated one, made by putting other elements into a structure from the Materials Project or the Crystallography Open Database and relaxing it with the learned potential PET-OMat", "space_group": "F-43m", "cell": {"a": 6.93}, "sites": [["Ca", "4a", 0, 0, 0], ["Mg", "4b", 0.5, 0.5, 0.5], ["Ru", "4c", 0.25, 0.25, 0.25], ["H", "24g", 0.0047, 0.25, 0.25]]}}, "values": {"formation_energy_eV_per_atom": -0.539, "energy_above_hull_meV_per_atom": 19, "cohesive_energy_eV_per_atom": 3.22, "band_gap_eV": 3.1, "gap_is_direct": true, "least_direct_gap_eV": 3.1, "density_g_per_cm3": 3.46, "volume_Å3_per_atom": 9.15, "magnetic_order": "none", "dimensions_of_bonding": 3, "is_polar": false, "nearest_neighbours_Å": {"Ru–H": 1.69, "Ca–H": 2.44, "Mg–H": 2.44}, "neighbours": {"Ca": "12 H at 2.44 Å [CaH₁₂ cuboctahedron]", "Mg": "12 H at 2.44 Å [MgH₁₂ cuboctahedron]", "Ru": "6 H at 1.69 Å [RuH₆ octahedron]", "H": "1 Ru at 1.69 Å, 2 Ca at 2.44 Å and 2 Mg at 2.44 Å"}, "shortest_distances_of_other_pairs_Å": {"Ca–Ru": 2.99, "Mg–Ru": 2.99, "Ca–Mg": 3.45}, "lowest_mixture_of_other_formulas": [{"formula": "Ca2RuH6", "space_group": "Fm-3m", "share_of_atoms": 0.5, "formation_energy_eV_per_atom": -0.713, "structure_is_from": "the Materials Project"}, {"formula": "Mg2RuH6", "space_group": "Fm-3m", "share_of_atoms": 0.5, "formation_energy_eV_per_atom": -0.403, "structure_is_from": "the Materials Project"}], "energy_above_that_mixture_meV_per_atom": 19}, "notes_on_the_results": {"notes": ["Through its 12 H, Ca shares faces with 6 Mg and 4 Ru, and corners with 12 Ca. Through its 12 H, Mg shares faces with 6 Ca and 4 Ru, and corners with 12 Mg. Through its 6 H, Ru shares faces with 4 Ca and 4 Mg.", "No moments survive from a start with parallel spins.", "The band gap is direct, at X. The valence bands are as high at W, to within 0.01 eV."]}, "run_times": {"relaxation_and_ground_state": ["r²SCAN single point, 2 runs (9 atoms): 5 s (5×5×5 k-mesh, spin-polarised) and 5 s (8×8×8 k-mesh) on 4 vCPUs (Intel Xeon).", "r²SCAN relaxation (9 atoms, 5×5×5 k-mesh, 5 steps): 7 s on 4 vCPUs (Intel Xeon).", "r²SCAN single point with band energies, 3 runs (9 atoms, 5×5×5 k-mesh): from 6 s (bands at 47 k-points) to 7 s (bands at 6 k-points) on 4 vCPUs (Intel Xeon), summing to 20 s.", "Together these used 2.5 vCPU-minutes."]}}